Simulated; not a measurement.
{"formula": "ZnSbF6", "space_group": "R-3", "property": "Bader charges", "method": {"name": "r²SCAN, with Bader's analysis of the density", "program": "our DFT code", "known_error": "In our tests on over 100 crystals, our DFT code's and VASP's mean charges of an element differed by 0.01 e in the median, and by about 0.3 e at most, in perchlorates, where our DFT code's match a calculation with all the electrons."}, "notes": ["A Bader charge is not an oxidation state: in a salt it's usually smaller, and in an alloy it also counts how the atoms share the space.", "Our own script averages the atoms' charges, and gives any maximum of the density on a bond between two like atoms of a non-metal or metalloid to those atoms.", "Electrons between the atoms, as in an electride, count as an atom's unless the density has a maximum there.", "The values leave out spin–orbit coupling."], "caution": "The crystal's structure or ground state is in some doubt; see the notes after the results.", "structure": {"cell": {"a": 5.318, "c": 14.139}, "sites": [["Zn", "3a", 0, 0, 0], ["Sb", "3b", 0, 0, 0.5], ["F", "18f", -0.0017, 0.3857, 0.2503]], "relaxed_in": "r²SCAN", "starting_structure": "a calculated one from the Alexandria database"}, "values": {"mean_charges_e": {"Zn": 1.55, "Sb": 2.83, "F": -0.73}, "mean_basin_volumes_Å3": {"Zn": 8.6, "Sb": 11.4, "F": 15.6}}, "ground_state": {"method": "r²SCAN", "program": "our DFT code", "energy_above_hull_meV_per_atom": 126, "magnetic_order": "none"}, "notes_on_the_results": {"notes": ["The remaining notes are on the crystal's structure and ground state.", "By the formula's charges, its Sb has a partly filled s shell, so in the real crystal those ions may split into two valences and open a gap. In our tests BaBiO₃, SrBiO₃ and BiO₂ were metals with one Bi site, but had gaps in lower forms with two."]}, "run_times": {"this_property": ["Our DFT code, r²SCAN single point with Bader charges (8 atoms, 800 k-points): 27 s on 4 vCPUs (Intel Xeon)."]}}